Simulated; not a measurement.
{"formula": "BaCu(CO3)F2", "space_group": "P6_3/m", "property": "magnetic ordering temperature, exchange couplings and magnons", "method": {"name": "r²SCAN+U (U = 3 eV on Cu) fit to collinear orders' energies, with a classical Monte Carlo", "program": "The DFT code and UppASD 6.0.2", "known_error": "Our tests had too few crystals with such spins to give its error."}, "notes": ["These values belong to the calculated collinear order, which may well not be the real one, and another order would have others.", "The couplings are from the energies of collinear orders, with the relaxed crystal held. 10 runs were made, in cells of up to 32 atoms. The k-meshes have 24 to 75 points.", "Without a U, this fit gave KCuF₃ five times its measured temperature, so with spins on Cu its temperatures may be far too high.", "The Curie–Weiss temperature is much rougher than an ordering temperature, and can have the wrong sign where couplings compete.", "A coupling's neighbours are the number of such pairs that an atom of its first site has, on average.", "With the same couplings, quantum spins S would have mean-field and Curie–Weiss temperatures (S + 1)/S times as large as these classical ones.", "With a U the couplings and magnons may still be too strong. Classical spins order too low, which can hide that in the temperature.", "The remaining notes are on the crystal's structure and ground state.", "In our tests on ten oxides and oxychlorides of divalent Cu, the gap in r²SCAN with a U missed measured ones by 0.4 eV on average, and was from 1.0 too narrow to 0.4 too wide.", "r²SCAN+U can choose the wrong magnetic order, or give one to a crystal that really has none."], "caution": "The crystal's structure or ground state is in some doubt; see the notes after the results.", "values": {"curie_temperature_K": 5.0, "mean_field_temperature_K": 8.0, "curie_weiss_temperature_K": 8.0, "model_keeps_the_order": true, "magnon_bandwidth_meV": 6.1, "spin_wave_stiffness_meV_Å2": 9.5, "exchange_stiffness_pJ_per_m": 0.04, "mean_spins_with_what_they_induce_μB": {"Cu": 1.0}, "chief_couplings": [{"pair": "Cu–Cu", "distance_Å": 4.91, "neighbours": 6, "J_meV": 0.33}, {"pair": "Cu–Cu", "distance_Å": 5.53, "neighbours": 6, "J_meV": 0.01}]}, "structure": {"cell": {"a": 4.91, "c": 9.49}, "sites": [["Ba", "2b", 0, 0, 0], ["Cu", "2c", "1/3", "2/3", 0.25], ["C", "2d", "2/3", "1/3", 0.25], ["O", "6h", 0.3801, 0.108, 0.25], ["F", "4f", "1/3", "2/3", 0.0503]], "relaxed_in": "r²SCAN+U (U = 3 eV on Cu)", "starting_structure": "a calculated one from the Open Quantum Materials Database"}, "ground_state": {"method": "r²SCAN+U", "program": "dft", "energy_above_hull_meV_per_atom": 0, "magnetic_order": "ferromagnetic", "kind_of_order_is_decided_in_this_method": false}, "notes_on_the_results": {"notes": ["They are fitted to E = −Σ J e·e over pairs of unit vectors, so a positive J favours parallel spins. There are 3 couplings, out to 7.4 Å, which take in those of longer bonds. Of the couplings, 1 is too small to tell from none, and taken as none. The fit misses the energies by 0.01 meV per spin, where those energies span 1.4 meV per spin.", "All of one atom's couplings add up to: Cu +2.06 meV.", "In the model this order is stable against every small turn, so no spiral, canting or other order lies lower.", "The magnons are from linear spin-wave theory without anisotropy. Their stiffness is the geometric mean of three principal values that run from 1.5 to 24 meV Å².", "The remaining notes are on the crystal's structure and ground state.", "The magnetic order is undecided, since the lowest states are too close to rank with confidence."]}, "run_times": {"this_property": ["r²SCAN+U single point, 2 runs (16 atoms, 75 k-points, spin-polarised): 14 to 19 s each on 4 vCPUs (AMD EPYC).", "r²SCAN+U single point, 8 runs (32 atoms, spin-polarised): from 11 s (50 k-points) to 17 s (24 k-points) on 16 vCPUs (AMD EPYC), summing to 1.7 min.", "UppASD, classical Heisenberg Monte Carlo temperature scan with the model's ground state and spin waves (2 spins and 12 couplings per cell, supercells of some thousands of spins): 33 s on 16 vCPUs (Intel Xeon).", "Together these used 38 vCPU-minutes."]}}